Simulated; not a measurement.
{"formula": "Sr2RhTaO6", "space_group": "Fm-3m", "property": "orbital make-up of the electronic states", "method": {"name": "r²SCAN, with Löwdin's projections of the states", "program": "our DFT code", "known_error": "In our tests on 61 crystals, our DFT code and VASP agreed within 0.05 eV on a centre and 1 point on a share nine times in ten, but another choice of orbitals often changes a share by 10 to 60% of itself, and typically moves a centre by 0.1 eV, or by 0.3 for an early metal's d and 0.7 for a metal's p."}, "notes": ["Our DFT code projects the states on free atoms' orbitals, made orthogonal by Löwdin's method, and our own script averages over energy, so counts and shares are approximate.", "A shell's centre is the mean energy of the middle 80% of its filled states, over all its element's atoms, and its marks are the means around their 10% and 90% points. Its count includes its share of the bonds, so a formally empty shell has one too.", "What a shell has below the lowest energy that is counted, as in the 2s bands of N, O and F, is left out, so its count can be short.", "Energies are from the valence-band top, and states are counted down to −12 eV. A shell may have gaps between its marks, so its centre is a mean and needn't be a level. Weight in a distant band can pull a mark far out, and the centre too.", "The shares of the highest filled and the lowest empty state are means over any states that are degenerate with them. Those within 0.3 eV can differ, since a flatter band nearby can outweigh that state.", "The rest of the states lies in shells that aren't named, such as most elements' outer s, or in no orbital, as between the atoms. Most metals' empty p shells aren't projected on, so their neighbours' counts and shares take in part of that weight.", "The empty d shell of Sr is projected on for the shares, and not for the counts.", "The d shell of Sr is wide enough to take in part of the neighbours' states, so its weight in the filled states can be too high.", "These states are calculated without spin–orbit coupling, which would split Ta 5d.", "The remaining notes are on the crystal's structure and ground state.", "In our tests on compounds of Rh, Ir, Pd, Pt or Au with oxygen or a halogen, the gap in r²SCAN was typically 30 to 50% narrower than HSE06's, which may itself be too wide."], "values": {"filled_shells": {"Rh 4d": {"electrons_per_atom": 7.2, "centre_eV": -2.77, "lower_mark_eV": -6.4, "upper_mark_eV": -0.3}, "Ta 5d": {"electrons_per_atom": 2.5, "centre_eV": -5.33, "lower_mark_eV": -6.8, "upper_mark_eV": -2.6}, "O 2p": {"electrons_per_atom": 5.1, "centre_eV": -3.97, "lower_mark_eV": -6.4, "upper_mark_eV": -1.7}}, "shares_within_0.3_eV_of_the_valence_band_top_percent": {"Rh 4d": 58, "O 2p": 40, "Sr 4d": 2, "the rest": 1}, "shares_within_0.3_eV_of_the_conduction_band_bottom_percent": {"Rh 4d": 60, "O 2p": 14, "Ta 5d": 12, "the rest": 13}, "shares_of_the_highest_filled_state_percent": {"Rh 4d": 57, "O 2p": 41, "Sr 4d": 1, "the rest": 1}, "shares_of_the_lowest_empty_state_percent": {"Rh 4d": 62, "Ta 5d": 14, "O 2p": 10, "Sr 4d": 1, "the rest": 13}}, "structure": {"cell": {"a": 7.953}, "sites": [["Sr", "8c", 0.25, 0.25, 0.25], ["Rh", "4a", 0, 0, 0], ["Ta", "4b", 0.5, 0.5, 0.5], ["O", "24e", 0.2529, 0, 0]], "relaxed_in": "r²SCAN", "starting_structure": "a calculated one from the Alexandria database"}, "ground_state": {"method": "r²SCAN", "program": "our DFT code", "energy_above_hull_meV_per_atom": 9, "magnetic_order": "none"}, "notes_on_the_results": {"notes": ["The remaining notes are on the crystal's structure and ground state.", "The crystal lies 9 meV per atom above another structure of this formula, one from our own calculations in space group P2_1/c."]}, "run_times": {"this_property": ["Our DFT code, r²SCAN single point with density of states, 2 runs (10 atoms, 6×6×6 k-mesh, 12×12×12 k-mesh for the density of states): 6 s each on 16 vCPUs (AMD EPYC).", "Of these, the runs added for the analysis of the shells (methods run: r²SCAN) used 96 vCPU-seconds.", "Of these, the runs added for the analysis of the band edges (methods run: r²SCAN) used 96 vCPU-seconds.", "A calculation may also rest on runs that weren't added for it."]}}